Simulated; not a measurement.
{"formula": "Y2IrGa", "space_group": "P2_1/m", "property": "plasma frequency and Fermi velocity", "method": {"name": "r²SCAN", "program": "The DFT code and BoltzTraP2 26.3.1", "known_error": "In our tests on 28 metals, its plasma frequencies missed the measured ones by 13% in the median and were mostly too high, most of all in the magnets Fe and FeSn, at 1.7 and 2.6 times the measured."}, "notes": ["BoltzTraP2 interpolated the bands from 2255 irreducible k-points. The sums over the Fermi surface are at 300 K, without spin–orbit coupling. The plasma frequency is Drude's, unscreened. All electrons are taken to have one mean free path λ, which isn't calculated. Correlations that make electrons heavier are left out."], "structure": {"cell": {"a": 5.825, "b": 4.282, "c": 7.729, "beta": 110.79}, "sites": [["Y", "2e", 0.1813, 0.25, 0.4136], ["Y", "2e", 0.7301, 0.25, 0.938], ["Ir", "2e", 0.149, 0.25, 0.7842], ["Ga", "2e", 0.628, 0.25, 0.2895]], "relaxed_in": "r²SCAN", "starting_structure": "a calculated one from the Alexandria database"}, "values": {"plasma_frequency_eV": 3.18, "rms_fermi_velocity_1e5_m_per_s": 3.23, "resistivity_times_mean_free_path_1e-16_ohm_m2": 17.4, "lowest_plasma_frequency_eV": 2.44, "highest_plasma_frequency_eV": 3.53, "resistivity_times_mean_free_path_along_best_axis_1e-16_ohm_m2": 14.3, "resistivity_times_mean_free_path_along_worst_axis_1e-16_ohm_m2": 28.2}, "ground_state": {"method": "r²SCAN", "program": "dft", "energy_above_hull_meV_per_atom": 35, "magnetic_order": "none"}, "notes_on_the_results": {"notes": ["The plasma frequency is 3.53 eV at 6° from [101], 3.44 along b and 2.44 at 11° from [10−1], with a root mean square of 3.18. On their own k-mesh, these sums have 0.83 states per eV and atom at the Fermi level.", "The resistivity times λ is 14.3 × 10⁻¹⁶ Ω m² at 10° from [101], 14.9 along b and 28.2 at 7° from [10−1], with a harmonic mean of 17.4."]}, "run_times": {"this_property": ["r²SCAN single point with band energies, 8 runs (8 atoms, 240 k-points): from 12 s (bands at 124 k-points) to 27 s (bands at 872 k-points) on 16 vCPUs (AMD EPYC), summing to 2.4 min.", "BoltzTraP2, band interpolation and Boltzmann transport, 4 runs (8 atoms): from 4 s (6 bands, 124 irreducible k-points) to 22 s (7 bands, 2,255 irreducible k-points) on 4 vCPUs (AMD EPYC), summing to 35 s.", "Together these used 40 vCPU-minutes."]}}